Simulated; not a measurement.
{"formula": "GeS2", "space_group": "Fdd2", "property": "band gap", "method": {"name": "HSE06, without phonons or spin–orbit coupling, but for the values that name the coupling", "program": "dft", "known_error": "In our tests on 150 semiconductors to which it gave 1 to 4 eV, HSE06 missed the measured gap by 0.3 eV on average, and was up to about 1 eV too narrow in ionic ones."}, "notes": ["HSE06's band edges were sought on its k-mesh, at points where the ground state's bands lie at or near their edges, and where its own levels pointed to a narrower gap. So a place that symmetry doesn't fix is usually taken from those bands, and is only rough.", "Coordinates of k are in the reciprocal axes of the conventional cell."], "values": {"band_gap_eV": 3.53, "gap_type": "indirect", "valence_top_at": "near k = (1, 1, 0.22)", "conduction_bottom_at": "near k = (0, 0.5, 0.17)", "least_direct_gap_eV": 3.61, "least_direct_gap_at": "near k = (0, 0.5, 0.17)", "band_gap_with_spin_orbit_eV": 3.53}, "measured": ["Measured on GeS2 (phase not stated): band gap 3.4 eV.", "Measured on GeS2 (amorphous): optical gap 3.2 eV (298 K, approximate).", "Measured on GeS2 (amorphous): optical gap 3.07 eV."], "structure": {"cell": {"a": 11.76, "b": 22.523, "c": 6.891}, "sites": [["Ge", "8a", 0, 0, 0], ["Ge", "16b", 0.1241, 0.1124, 0.2663], ["S", "16b", 0.0498, 0.4258, 0.3033], ["S", "16b", 0.0597, 0.3717, 0.8171], ["S", "16b", 0.0908, 0.2712, 0.4115]], "relaxed_in": "r²SCAN+rVV10", "starting_structure": "a calculated one from the Materials Project"}, "ground_state": {"method": "r²SCAN+rVV10", "program": "dft", "energy_above_hull_meV_per_atom": 7, "band_gap_eV": 2.72, "magnetic_order": "none"}, "notes_on_the_results": {"notes": ["Spin–orbit coupling doesn't change the gap in r²SCAN on this structure, and so is taken not to change HSE06's.", "The remaining notes are on the crystal's structure and ground state.", "The crystal lies 7 meV per atom above another structure of this formula, a measured one (COD 1528803) in space group I-42d."]}, "run_times": {"this_property": ["HSE06 single point with band energies (18 atoms, 20 k-points, bands at 6 k-points): 2.4 min on 16 vCPUs (AMD EPYC).", "r²SCAN single point, 2 runs (18 atoms): 10 s (20 k-points) and 25 s (96 k-points) on 4 vCPUs (AMD EPYC).", "r²SCAN single point with band energies, 2 runs (18 atoms, 20 k-points): 13 s (bands at 37 k-points) and 25 s (bands at 55 k-points) on 16 vCPUs (AMD EPYC).", "r²SCAN single point with band energies (18 atoms, 20 k-points, bands at 20 k-points): 25 s on 4 vCPUs (AMD EPYC).", "r²SCAN+SOC single point with band energies (18 atoms, 20 k-points, with a search for the band edges): 6.7 min on 16 vCPUs (AMD EPYC).", "Together these used 2.7 vCPU-hours.", "Of these, the runs added for a study of the band edges with spin–orbit coupling used 2.0 vCPU-hours."]}}